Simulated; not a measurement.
{"formula": "ScAs3O9", "space_group": "Cc", "property": "piezoelectric response", "method": {"name": "r²SCAN, from the Berry phases and stresses of strained cells, the Born charges and the vibrations at Γ, at 0 K", "program": "dft", "known_error": "In our tests of r²SCAN on three crystals like wurtzite, d₃₃ was 2 to 20% from the measured one, and a soft crystal's coefficients, or those whose electrons' and atoms' parts largely cancel, can be much further off."}, "notes": ["The coefficients are the independent ones of one domain, in Voigt's notation, with x along a and y in the plane of a and b. e is for a held strain, and d for a free crystal. Both change sign in the inverted crystal.", "The remaining notes are on the crystal's structure and ground state.", "The gap in r²SCAN is typically 20 to 30% too narrow, by our tests."], "structure": {"cell": {"a": 14.098, "b": 6.803, "c": 10.083, "beta": 127.53}, "sites": [["Sc", "4a", 0, 0.2323, 0], ["As", "4a", 0.1373, 0.107, 0.8233], ["As", "4a", 0.2382, 0.4435, 0.7203], ["As", "4a", 0.3606, 0.0791, 0.6731], ["O", "4a", 0.0259, 0.1107, 0.8338], ["O", "4a", 0.1296, 0.0526, 0.1952], ["O", "4a", 0.1483, 0.3425, 0.7673], ["O", "4a", 0.1521, 0.3935, 0.0761], ["O", "4a", 0.2519, 0.2579, 0.6124], ["O", "4a", 0.2784, 0.0954, 0.0162], ["O", "4a", 0.3664, 0.488, 0.3941], ["O", "4a", 0.4019, 0.0255, 0.3474], ["O", "4a", 0.4621, 0.1721, 0.6605]], "relaxed_in": "r²SCAN", "starting_structure": "a calculated one from the Alexandria database"}, "values": {"largest_longitudinal_e_C_per_m2": 0.2, "largest_longitudinal_d_pC_per_N": 3.3, "largest_shear_d_pC_per_N": 6.3, "size_of_hydrostatic_d_pC_per_N": 2.6, "largest_longitudinal_g_mV_m_per_N": 49.3, "largest_thickness_coupling_k2_percent": 0.7, "largest_shear_thickness_coupling_k2_percent": 1.6, "largest_clamped_film_e31f_C_per_m2": 0.22, "largest_harvesting_figure_GPa": 0.67, "e_C_per_m2": {"e11": 0.06, "e12": 0.18, "e13": 0.08, "e15": 0.0, "e24": -0.19, "e26": -0.02, "e31": 0.03, "e32": -0.12, "e33": 0.06, "e35": 0.08}, "d_pC_per_N": {"d11": -0.2, "d12": 2.1, "d13": 0.5, "d15": 0.1, "d24": -6.3, "d26": -0.3, "d31": 1.3, "d32": -2.6, "d33": 2.1, "d35": 3.5}, "elastic_constants_GPa": {"C11": 86.8, "C12": 32.5, "C13": 15.1, "C22": 80.8, "C23": 25.5, "C33": 55.4, "C44": 30.1, "C55": 28.0, "C66": 40.8, "C15": -11.4, "C25": -2.3, "C35": -2.8, "C46": 1.1}}, "ground_state": {"method": "r²SCAN", "program": "dft", "energy_above_hull_meV_per_atom": 20, "magnetic_order": "none"}, "notes_on_the_results": {"notes": ["The longitudinal e is largest in size along (x, y, z) = (−0.27, 0.80, 0.54), at −0.20 C/m². Of that, +0.21 comes from the electrons with the atoms held, and −0.41 from the atoms' shifts.", "A plate's most nearly longitudinal thickness vibration has a coupling k² of up to 0.7%, with the plate's normal along (x, y, z) = (−0.18, 0.79, 0.59). Along it, the static permittivity with the cell held is 7.8, and the stiffness against stretching is 82 GPa. A shear thickness vibration's k² is up to 1.6%, with the normal along b. Its motion is along (x, y, z) = (−0.11, 0.00, 0.99), with an e of 0.19 C/m² in size and a stiffness at zero field of 30.0 GPa. The static permittivity along that normal is 8.1.", "In a film that its substrate holds in the plane, the transverse coefficient e₃₁,f, which is the charge on its faces for a stretch in the plane, is up to 0.22 C/m² in size, with the film's normal along (x, y, z) = (0.32, 0.78, 0.54). With that normal, e₃₁,f is +0.22 C/m² for a stretch along (x, y, z) = (0.29, −0.62, 0.72), against +0.03 for one across that. Of the +0.22, −0.21 comes from the electrons with the atoms held, and +0.43 from the atoms' shifts. The harvesting figure e₃₁,f²/ε is up to 0.67 GPa, with the normal along (x, y, z) = (0.32, 0.77, 0.54), where the film's relative permittivity is 7.8.", "In size, the largest longitudinal d is 3.3 pC/N, along (x, y, z) = (−0.20, 0.83, 0.52). The largest voltage coefficient g of a plate with electrodes on its faces, which is d over the free crystal's permittivity, both along its normal, is 49.3 mV m/N, along (x, y, z) = (0.44, 0.00, 0.90). The largest shear coefficient of any cut is 6.3 pC/N in size, with the field along b, and the shear in a plane that contains the field. The hydrostatic coefficient, which is the polarisation that an equal pressure on all sides gives, is 2.6 pC/N in size."]}, "run_times": {"this_property": ["r²SCAN DFPT Γ-point phonons, permittivity and Born charges with their ground state (26 atoms, 30 k-points, further k-points of its own for the field's response): 1.7 min on 16 vCPUs (AMD EPYC).", "r²SCAN single point with Berry-phase polarisation, 9 runs (26 atoms, 4×4×4 k-mesh): 13 to 23 s each on 16 vCPUs (AMD EPYC), summing to 2.6 min.", "Together these used 69 vCPU-minutes."]}}